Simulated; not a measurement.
{"property": "binding energies and charge levels of a defect pair", "host": "cuprite Cu₂O", "formula": "Cu2O", "space_group": "Pn-3m", "defect": "a vacancy of Cu next to a vacancy of O", "symbol": "v_Cu–v_O", "method": "The defects' values and the gaps are calculated by DFT, and not measured. The main ones are the hybrid HSE06's, with r²SCAN's beside them where those were obtained. The program is the DFT code (and for some runs version 0.2.0), a plane-wave PAW code, at 420 eV, with one mean-value k-point in each supercell. In every functional the cell is held at r²SCAN's lattice, and the host's sites and the distances between them are r²SCAN's. At each charge r²SCAN relaxed many starts in the small cell (sites, bonds made or broken, spins and random moves), and the best of those in the main cell. HSE06 then relaxed the best few at the charges that might be stable, with further starts where a carrier might settle on one atom. Charged cells have Kumagai and Oba's correction (Phys. Rev. B 89, 195205), by our own code, with the static permittivity. Band edges are the perfect crystal's in the same functional, a hybrid's from a coarse mesh plus r²SCAN's change to a fine one, and they aren't shifted to the measured gap. As a check of the size, r²SCAN's lowest structures were relaxed again in the large cell. There is no spin–orbit coupling, dispersion term or vibrational energy. Each run's spin is collinear and fixed. Open shells with no net spin were tried only on dangling bonds in a covalent crystal, or where some moments had turned over by themselves. Holes on separate anions were mostly tried only with parallel spins, so their net spin is undecided.", "known_error": "Against 60 measured levels of pairs, most of them in Si and none a deep one in an oxide, this method's HSE06 missed by 0.09 eV on average and by at most 0.42, so close levels or spins may be in the wrong order, and 14 of the 60 came out metastable or at or beyond a band's edge. Against 18 measured binding energies HSE06 missed by 0.21 eV on average and by at most 0.74, nearly always binding too strongly. Other functionals' values weren't checked against measurements. Levels in wide-gap oxides and nitrides are probably less sure, since they move with the share of exact exchange. The large cell moved about 95% of r²SCAN's levels and bindings by 0.09 eV or less, though it tends to move a layered host's further. Searching 61 defects again, with three times the random moves, found a lower state in HSE06 for 5 of them, by 0.2 to 0.5 eV, and at 7 of 183 stable charges.", "definitions": "The two parts are nearest neighbours of their kinds of site, and an interstitial lies beside its partner or on an atom beside it. A binding energy is the separate parts' energy less the pair's, so it's positive where they attract. At a fixed charge the parts share it in the cheapest way that their counted states allow, which may leave a hole (h⁺) or an electron (e⁻) to the crystal. At a given Fermi level each has its own stable charge, and electrons come and go at that level. A neutral defect is the lowest of its neutral state and its charged ones with their carriers given to the crystal, at the band's edge or self-trapped. Each charge has the lowest sites, shape and spin that were found for it, so a level may join states on unlike sites. Levels are thermodynamic. Stable charges, structures and unlabelled values are HSE06's. A level at or just beyond an edge is of a localised state, and may lie inside the real gap, above all where HSE06's is too narrow. Another functional's values are for the same charges, from its own valence band, and may lie outside its own gap. They're left out where no such state was obtained in it, or its lowest isn't counted. A state isn't counted if a carrier has over 30% of its weight spread on the far half of the atoms, so shallow, hydrogen-like levels are missing, and such a donor or acceptor shows as charged across the gap. Nor is one in which the host breaks down at an extreme charge, by joining its anions with more holes than the parts bring or by further atoms leaving their sites, though most that have a milder charge's shape do count, as do most pairs with v_O at +2. Such states weren't searched in full. A state's energy is its cell's less the perfect cell's, with its electrons exchanged at the valence band's top and no reservoir for its atoms. Its nearest atoms are in Å from its middle. An atom's moment is the spin in its share of the cell, which can be a neighbour's dangling bond's. A small v is a vacancy.", "notes_with_values_in_HSE06_unless_they_name_another_method": ["Some of these results are doubtful; see the notes after them."], "band_gap_eV": {"HSE06": 2.03, "r2SCAN": 0.79}, "binding_energies": {"at_fixed_charge": [{"reaction": "v_Cu(0) + v_O(0) → v_Cu–v_O(0)", "binding_eV": {"HSE06": -0.08}}, {"reaction": "v_Cu(-1) + v_O(0) → v_Cu–v_O(-1)", "binding_eV": {"HSE06": -0.28, "r2SCAN": -0.43, "r2SCAN_in_the_large_cell": -0.47}}], "by_fermi_level_in_HSE06": [{"fermi_level": "the valence band's top", "reaction": "v_Cu(0) + v_O(0) → v_Cu–v_O(0)", "binding_eV": {"HSE06": -0.08}}, {"fermi_level": "mid-gap", "reaction": "v_Cu(-1) + v_O(0) → v_Cu–v_O(-1)", "binding_eV": {"HSE06": -0.28}}, {"fermi_level": "the conduction band's bottom", "reaction": "v_Cu(-1) + v_O(0) → v_Cu–v_O(-1)", "binding_eV": {"HSE06": -0.28}}], "between_neutral_defects_in_HSE06": {"binding_eV": {"HSE06": -0.08}, "with_their_carriers_in_the_crystal": []}}, "stable_charges_in_HSE06": [0, -1], "charge_transition_levels": [{"transition": "(0/-1)", "above_valence_band_eV": {"HSE06": 0.52}, "below_conduction_band_in_HSE06_eV": 1.52}], "parts_alone": {"v_Cu": {"stable_charges_in_HSE06": [0, -1], "charge_transition_levels": [{"transition": "(0/-1)", "above_valence_band_eV": {"HSE06": 0.32}, "below_conduction_band_in_HSE06_eV": 1.71}]}, "v_O": {"stable_charges_in_HSE06": [0], "charge_transition_levels": []}}, "states": [{"method": "HSE06", "charge": 1, "stable_for_fermi_levels_eV": null, "net_spin_μB": 0, "structure": "A 2-fold site of Cu is empty. A 4-fold site of O is empty. The two empty sites are 1.84 Å apart.", "energy_eV": {"HSE06": 7192.585}, "of_which_Kumagai_Oba_correction_eV": -0.061}, {"method": "HSE06", "charge": 0, "stable_for_fermi_levels_eV": [0.0, 0.52], "net_spin_μB": 1, "structure": "A 2-fold site of Cu is empty. A 4-fold site of O is empty. The two empty sites are 1.84 Å apart. Of the host's other atoms, these have drawn together: Cu–Cu from 3.00 to 2.47 Å, Cu–Cu from 3.00 to 2.47 Å and Cu–Cu from 3.00 to 2.46 Å. No atom near it has a moment of 0.1 μB.", "energy_eV": {"HSE06": 7192.354}, "of_which_Kumagai_Oba_correction_eV": 0, "nearest_atoms": ["Cu -1.58 0.17 -1.56", "Cu 0.17 -1.57 -1.58", "Cu -1.57 -1.58 0.17", "O 1.47 1.51 1.47"]}, {"method": "HSE06", "charge": -1, "stable_for_fermi_levels_eV": [0.52, 2.03], "net_spin_μB": 0, "structure": "A 2-fold site of Cu is empty. A 4-fold site of O is empty. The two empty sites are 1.84 Å apart. Of the host's other atoms, these have drawn together: Cu–Cu from 3.00 to 2.41 Å, Cu–Cu from 3.00 to 2.40 Å and Cu–Cu from 3.00 to 2.40 Å.", "energy_eV": {"HSE06": 7192.869}, "of_which_Kumagai_Oba_correction_eV": 0.4, "nearest_atoms": ["Cu 0.20 -1.50 -1.50", "Cu -1.51 0.20 -1.50", "Cu -1.50 -1.50 0.20", "O 1.49 1.55 1.50"]}], "search": {"charges_tried": [-3, -2, -1, 0, 1, 2], "r2SCAN_relaxations_in_the_small_cell": 265, "r2SCAN_relaxations_in_the_main_cell": 14, "HSE06_relaxations": 4}, "host_crystal": {"lattice": "relaxed in r²SCAN", "primitive_cell_Å": ["4.2457 0.0000 0.0000", "0.0000 4.2457 0.0000", "0.0000 0.0000 4.2457"], "atoms_Å": ["Cu 0.0000 0.0000 0.0000", "Cu 0.0000 2.1228 2.1228", "Cu 2.1228 2.1228 0.0000", "Cu 2.1228 0.0000 2.1228", "O 1.0614 1.0614 1.0614", "O 3.1842 3.1842 3.1842"], "static_permittivity_in_r2SCAN_xx_yy_zz": [9.2, 9.2, 9.2], "supercells": {"small": {"atoms": 72, "nearest_image_Å": 10.4}, "main": {"atoms": 120, "nearest_image_Å": 12.7, "matrix": [[-2, 1, 2], [2, -2, 1], [2, 1, 2]], "k_point": [0.23, -0.23, 0.25]}, "large": {"atoms": 240, "nearest_image_Å": 15.9}}}, "notes_on_the_results": {"notes_with_values_in_HSE06_unless_they_name_another_method": ["v_Cu(0) has more of the host's atoms off their sites than at -1, so its further carriers may be held by the rearranged host as much as by the defect."]}, "run_times": ["search of many r²SCAN relaxations, four at a time, in the small cell, 10 runs (70 to 71 atoms): 629 to 1,801 s each on 16 vCPUs (AMD EPYC).", "r²SCAN relaxation, in the main cell, 15 runs: 57 to 342 s each on 8 vCPUs (AMD EPYC, Intel Xeon).", "HSE06 band edges, in the primitive cell (6 atoms): 10 s on 32 vCPUs (AMD EPYC).", "r²SCAN band edges, in the primitive cell, 2 runs (6 atoms): 4 to 7 s each on 32 vCPUs (AMD EPYC).", "HSE06 relaxation, in the main cell, 5 runs: 5 to 12 s each on one H100.", "r²SCAN relaxation, in the large cell, 2 runs: 5 to 6 s each on one H100."]}